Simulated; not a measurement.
{"formula": "Rb2HgTiS4", "space_group": "Fddd", "property": "effective masses", "method": {"name": "r²SCAN+rVV10 without spin–orbit coupling or phonons, as the bare bands' conductivity masses, averaged over each edge's carriers at 300 K", "program": "The DFT code and BoltzTraP2 26.3.1"}, "notes": ["A carrier's mass is the harmonic mean over directions.", "The distance to the next band is the least at one k-point, among the states within 0.1 eV of the edge.", "Coordinates of k are in the reciprocal axes of the conventional cell.", "The remaining notes are on the crystal's structure and ground state.", "The gap in r²SCAN+rVV10 is typically 20 to 30% too narrow, by our tests."], "caution": "Some of these results are doubtful; see the notes after them.", "values": {"electron_mass_mₑ": 5.5, "electron_masses_by_direction_mₑ": {"along c": 5.0, "along a": 5.3, "along b": 6.3}, "electron_density_of_states_mass_mₑ": 6.2, "effective_density_of_conduction_states_at_300_K_per_cm3": 3.9e+20, "conduction_bottom_at": "Γ", "distance_to_the_next_conduction_band_eV": 0.0, "hole_mass_mₑ": 1.2, "hole_masses_by_direction_mₑ": {"along a": 0.83, "along c": 1.0, "along b": 4.1}, "hole_density_of_states_mass_mₑ": 2.3, "effective_density_of_valence_states_at_300_K_per_cm3": 8.6e+19, "valence_top_at": "near k = (0.56, 0.01, 0.1)", "distance_to_the_next_valence_band_eV": 0.32}, "structure": {"origin_choice": 2, "cell": {"a": 5.889, "b": 13.465, "c": 23.457}, "sites": [["Rb", "16g", 0.125, 0.125, 0.3029], ["Hg", "8a", 0.125, 0.125, 0.125], ["Ti", "8b", 0.125, 0.125, 0.625], ["S", "32h", 0.0918, 0.2739, 0.8189]], "relaxed_in": "r²SCAN+rVV10", "starting_structure": "a calculated one from the Alexandria database"}, "ground_state": {"method": "r²SCAN+rVV10", "program": "dft", "energy_above_hull_meV_per_atom": 50, "magnetic_order": "none"}, "notes_on_the_results": {"on_the_method": {"known_error": "We have no test on bands as narrow as its electrons', whose masses depend strongly on the functional, and whose real carriers often hop as small polarons, while in our tests the holes' masses of nine semiconductors were 13% off HSE06's."}}, "run_times": {"this_property": ["r²SCAN+rVV10 single point with band energies, 5 runs (16 atoms, 20 k-points): from 10 s (bands at 218 k-points) to 32 s (bands at 320 k-points) on 16 vCPUs, summing to 96 s.", "r²SCAN+rVV10 single point with band energies (16 atoms, 20 k-points, bands at 1 k-point): 12 s on 4 vCPUs (Intel Xeon).", "BoltzTraP2, band interpolation and Boltzmann transport (16 atoms, 9 bands, 480 irreducible k-points): 5 s on 4 vCPUs (AMD EPYC).", "Together these used 27 vCPU-minutes."]}}